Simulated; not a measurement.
{"formula": "Cs2LiTaSe4", "space_group": "Fddd", "property": "Bader charges", "method": {"name": "r²SCAN+rVV10, with Bader's analysis of the density", "program": "our DFT code", "known_error": "In our tests on over 100 crystals, our DFT code's and VASP's mean charges of an element differed by 0.01 e in the median, and by about 0.3 e at most, in perchlorates, where our DFT code's match a calculation with all the electrons."}, "notes": ["A Bader charge is not an oxidation state: in a salt it's usually smaller, and in an alloy it also counts how the atoms share the space.", "Our own script averages the atoms' charges, and gives any maximum of the density on a bond between two like atoms of a non-metal or metalloid to those atoms.", "The values leave out spin–orbit coupling.", "The remaining notes are on the crystal's structure and ground state.", "The gap in r²SCAN+rVV10 is typically 20 to 30% too narrow, by our tests."], "values": {"mean_charges_e": {"Cs": 0.81, "Li": 0.87, "Ta": 1.79, "Se": -1.07}, "mean_basin_volumes_Å3": {"Cs": 40.0, "Li": 3.7, "Ta": 16.0, "Se": 44.1}}, "structure": {"origin_choice": 2, "cell": {"a": 6.191, "b": 14.161, "c": 25.231}, "sites": [["Cs", "16g", 0.125, 0.125, 0.4465], ["Li", "8a", 0.125, 0.125, 0.125], ["Ta", "8b", 0.125, 0.125, 0.625], ["Se", "32h", 0.1041, 0.2785, 0.9292]], "relaxed_in": "r²SCAN+rVV10", "starting_structure": "a calculated one, made by putting other elements into a structure from the Materials Project or the Crystallography Open Database and relaxing it with the learned potential PET-OMat"}, "ground_state": {"method": "r²SCAN+rVV10", "program": "our DFT code", "energy_above_hull_meV_per_atom": 0, "magnetic_order": "none"}, "run_times": {"this_property": ["Our DFT code, r²SCAN+rVV10 single point with Bader charges (16 atoms, 80 k-points): 20 s on 16 vCPUs (Intel Xeon)."]}}